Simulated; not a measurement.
{"formula": "Pb4HgF10", "space_group": "R-3m", "property": "refractive index and optical absorption", "method": {"name": "r²SCAN by independent particles, moved to HSE06's gap, without excitons, local fields, phonons or spin–orbit coupling", "program": "dft", "known_error": "In our tests on 54 crystals with direct gaps over 1.2 eV, it missed the refractive index measured below the gap by 3% on average, while Abbe numbers were about a quarter too high, and absorption near the edge was often only half the measured."}, "notes": ["If p, d or f levels of Pb and Hg form a band edge, spin–orbit coupling mixes them, which can brighten a weak or forbidden transition, though not one that parity forbids, and can shrink the spread between polarisations.", "The onsets share the error of HSE06's gap. In our tests on 150 semiconductors to which it gave 1 to 4 eV, HSE06 missed the measured gap by 0.3 eV on average, and was up to about 1 eV too narrow in ionic ones.", "In our tests on five halides of Tl or Pb, HSE06's gap with the coupling was 0.4 to 1.0 eV narrower than the measured one.", "The remaining notes are on the crystal's structure and ground state.", "Without spin–orbit coupling, the gap in r²SCAN of a halide of Tl or Pb is typically about 10% too narrow."], "values": {"refractive_index_at_long_wavelengths": 1.8, "electronic_permittivity": 3.23, "refractive_index_at_589_nm": 1.83, "refractive_index_at_589_nm_by_polarisation": {"across c": 1.83, "along c": 1.84}, "birefringence_at_long_wavelengths": 0.016, "birefringence_at_589_nm": 0.019, "abbe_number": 33, "onset_of_direct_absorption_at_1_per_μm_eV": 4.06, "onset_above_band_gap_eV": 0.31, "onset_of_direct_absorption_at_10_per_μm_eV": 5.1, "direct_absorption_at_589_nm_per_μm": 0, "efficiency_of_an_ideal_solar_cell_0.5_μm_thick_by_direct_absorption_percent": 0.0}, "structure": {"cell": {"a": 4.154, "c": 50.232}, "sites": [["Pb", "6c", 0, 0, 0.2009], ["Pb", "6c", 0, 0, 0.3967], ["Hg", "3a", 0, 0, 0], ["F", "6c", 0, 0, 0.0458], ["F", "6c", 0, 0, 0.15], ["F", "6c", 0, 0, 0.2529], ["F", "6c", 0, 0, 0.3477], ["F", "6c", 0, 0, 0.4487]], "relaxed_in": "r²SCAN", "starting_structure": "a calculated one from the Alexandria database"}, "ground_state": {"method": "r²SCAN", "program": "dft", "energy_above_hull_meV_per_atom": 5, "magnetic_order": "none"}, "notes_on_the_results": {"notes": ["Every transition is moved up by 1.03 eV, which makes the least direct gap 4.03 eV, as in HSE06. The band gap in HSE06 is 3.75 eV, and without phonons nothing is absorbed between the two.", "The transition across r²SCAN's least direct gap, at Γ, is weak: its Kane energy 2|p|²/m is 0.43 eV, as a mean over polarisations (0.00 across c and 1.3 along c). The first transition at that point whose mean Kane energy is 1 eV or more lies 1.75 eV higher.", "Some polarisation reaches 1 per μm at 4.03 eV, and at 4.64 eV all of them do, a spread of 0.61 eV. By axis, it is first reached at 4.64 eV across c and 4.03 eV along c.", "Up to 11 eV, the mean ε₂, smoothed by 0.1 eV, has peaks of 1.2 at 5.4 eV, 5.3 at 6.9 eV, 4.5 at 8.8 eV and 5.2 at 9.4 eV."]}, "run_times": {"this_property": ["HSE06 single point with band energies (15 atoms, 49 k-points, bands at 3 k-points): 50 s on 16 vCPUs (Intel Xeon).", "r²SCAN single point with independent-particle optics (15 atoms, 100 k-points, 124 bands, k·p interpolation between the k-points): 58 s on 4 vCPUs (Intel Xeon).", "r²SCAN single point with independent-particle optics (15 atoms, 100 k-points, 1 k-point for the optics, 26 empty bands): 30 s on 4 vCPUs (Intel Xeon).", "Together these used 19 vCPU-minutes."]}}